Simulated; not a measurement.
{"step": "CCCCC* → CCCC* + C*", "face": "CsCl-type RuSi(110)", "about": "Part of a survey of atoms and small clusters of C, B, Si and P, some with N or O, which a precursor or co-reactant might leave in the thermal atomic layer deposition of RuSi on itself. The slab was cut from the crystal at rev-vdW-DF2's lattice (a = 2.931 Å), and is 6.3 Å thick, with its lowest 50% of atoms held and Ru and Si outermost. In rev-vdW-DF2 it had the lowest surface energy of 8 endings of 5 low-index faces that aren't polar, each in its smallest cell, at chemical potentials midway between those of the film's equilibria with its two neighbouring solids. In rev-vdW-DF2's tests of this slab with Cl, CO and an adatom, a finer k-mesh than the energies' moved an energy of adsorption by up to 0.03 eV (1.5%), a wider cell (where the site was the same) by 0.02 eV (1.1%), and more held layers by 0.04 eV (2.2%), where the percentages are of those energies' mean size. The film is taken to be this form of the crystal, though it may grow in another, or be amorphous.", "method": "Plane-wave PAW DFT in our DFT code. rev-vdW-DF2 made the structures and vibrations, from starts that learned potentials proposed, and r²SCAN+rVV10, optB88-vdW and RPBE are single points on those structures. optB88-vdW is close kin to rev-vdW-DF2, so their agreement shows little, and RPBE has no dispersion, so it binds large fragments too weakly. A star marks what is adsorbed. Each fragment is alone in its cell on a clean face, where a film that grows is crowded and rough. Energies are electronic, with no zero-point energy unless they say so. The slab is Ru32Si32, with its lowest 32 atoms held, in a cell of 0.97 nm² by 22.5 Å, with a dipole correction. Its k-mesh is 2×2 shifted for structures and 3×3 for energies, which are extrapolated from a Gaussian smearing of 0.2 eV. Each energy had a search for lower electronic states. rev-vdW-DF2's also tested for a magnet, and the other methods have spin only where it found one. Wavenumbers are with the slab held still, so by the reduced mass the stretch of a bond to one of its atoms is too low, by up to about half where that atom is much the lighter. Reactants and products are each at their lowest found, and apart, from runs that aren't among those timed here. Atoms count as bonded within 1.22 times the sum of their covalent radii plus 0.1 Å, and hollows of different stacking aren't told apart.", "search": "The learned potential PET-MAD began 18 scans and 40 guesses with the bonds half made, and refined the lowest, which it also tried at 24 other places. Another learned potential climbed from 32 copies of the lowest tops. DFT tried 4 of the lowest paths, and a lower one may exist. Moves between sites and conformers are taken to be faster than the step. One calculator jumped between all these structures, which is the likely cause of any warning on its trajectory's energy.", "known_errors": ["Against 15 barriers of small molecules on Ru, Rh, Ir and NiAl, derived from measurements (three are those of functionals that match molecular beams, one of them RPBE), the mean absolute error was 0.41 eV (46% of the mean size) in rev-vdW-DF2, 0.50 (55%) in r²SCAN+rVV10, 0.35 (39%) in optB88-vdW and 0.16 (18%) in RPBE. On average rev-vdW-DF2 put the 7 from the gas 0.56 eV (77%) too low, the 5 splittings on the surface 0.29 eV (31%) too low and the 3 recombinations 0.28 eV (22%) too high. In rev-vdW-DF2, 29 differences between them of over 0.2 eV (0.87 on average) were 58% off, and 86% had the right sign. So rev-vdW-DF2 missed our pass mark (0.2 eV and 25%, with differences under 50% off and 85% right in sign). RPBE met it. Trends between faces are barely tested. No measured case had a halogen, a precursor or a large ligand, or was on Mo or a silicide.", "No measured case had B, Si, P, a bare cluster or a C–C scission, and the error in an energy of formation grows with each atom.", "A random 162 steps were searched again on PET-MAD alone, about three times as hard and from another seed. In rev-vdW-DF2 its top was over 0.1 eV lower (about 14% of a typical barrier) in 24, and that much higher in 11. Only 10 of the lower ones were converged saddles that lead to the products, and those were at most 0.5 eV lower.", "As a test of the program alone, VASP made r²SCAN+rVV10 single points on the same structures for 1099 steps of smaller fragments without spin. Its barriers differed from our DFT code's by a mean 0.004 eV (0.6% of their mean size), and by at most 0.03."], "outcome": "The top is a saddle that was converged on DFT's forces, with a negative curvature along its mode. DFT relaxations from its two sides gave the structures before and after it. Those could stop at 0.05 eV/Å, so either may be a shelf and no true minimum.", "top_above_the_reactants_eV": {"rev-vdW-DF2": 1.74, "r²SCAN+rVV10": 1.68, "optB88-vdW": 1.82, "RPBE": 2.08, "range": "0.40 eV, 22% of their mean size (0.14 eV without RPBE)"}, "reaction_energy_eV": {"rev-vdW-DF2": 0.29, "r²SCAN+rVV10": 0.21, "optB88-vdW": 0.18, "RPBE": 0.7, "range": "0.52 eV, 151% of their mean size (0.11 eV without RPBE)", "signs": "agree"}, "rates": {"about": "By transition-state theory, at kT/h over the highest in free energy of the top and the two sides, with no tunnelling, diffusion or count of equivalent paths. Where two fragments meet, a constant is per site, and is to be multiplied by both coverages. The adsorbate's atoms vibrate harmonically on a rigid slab, with imaginary modes and those under 50 cm⁻¹ raised to that, which understates the entropy of what is loosely bound.", "°C": [200, 300, 400], "forward": {"rev-vdW-DF2_zero_point_change_to_the_top_eV": -0.06, "rev-vdW-DF2_prefactor_over_the_top_at_300_°C_per_s": "2.2e+12", "log10_rate_constant_per_s": {"rev-vdW-DF2": [-5.5, -2.4, -0.2], "r²SCAN+rVV10": [-4.9, -1.8, 0.3], "optB88-vdW": [-6.3, -3.1, -0.8], "RPBE": [-9.2, -5.4, -2.8], "range": [4.3, 3.6, 3.1], "range_without_RPBE": [1.4, 1.3, 1.1]}}, "backward": {"rev-vdW-DF2_zero_point_change_to_the_top_eV": -0.07, "rev-vdW-DF2_prefactor_over_the_top_at_300_°C_per_s": "1.4e+13", "log10_rate_constant_per_s": {"rev-vdW-DF2": [-1.6, 1.0, 2.9], "r²SCAN+rVV10": [-1.8, 0.9, 2.7], "optB88-vdW": [-3.6, -0.6, 1.5], "RPBE": [-0.9, 1.6, 3.4], "range": [2.7, 2.2, 1.9], "range_without_RPBE": [2.0, 1.6, 1.4]}}}, "in_rev-vdW-DF2": {"apart": {"CCCCC*": "C to 2 Ru and 1 Si (×2); C to 1 Ru; C to 1 Si", "C*": "C to 3 Ru and 2 Si", "CCCC*": "C to 2 Ru and 1 Si (×2); C to 1 Ru (×2)"}, "along_the_path": {"before": {"eV_against_the_top_on_the_structures_mesh": -1.12, "parting_C1–C2_Å": 1.39, "bonded": "C to 2 Ru and 2 Si; C to 1 Ru and 1 Si (×2); C to 1 Ru; C to 2 Ru and 1 Si"}, "top": {"eV_against_the_top_on_the_structures_mesh": 0.0, "parting_C1–C2_Å": 2.04, "bonded": "C to 3 Ru and 2 Si; C to 1 Ru and 1 Si (×2); C to 1 Ru; C to 2 Ru and 1 Si"}, "after": {"eV_against_the_top_on_the_structures_mesh": -1.15, "parting_C1–C2_Å": 3.08, "bonded": "C to 3 Ru and 2 Si; C to 2 Ru and 1 Si (×2); C to 1 Ru and 1 Si; C to 1 Ru"}}, "at_the_top": {"bonds_to_the_slab_Å": {"C1–Si(s)": [1.83, 1.85], "C1–Ru(s)": [2.15, 2.22, 2.31], "C2–Ru(s)": [1.98], "C2–Si(s)": [2.41], "C3–Si(s)": [1.98], "C3–Ru(s)": [2.3], "C4–Ru(s)": [2.26], "C5–Si(s)": [1.93], "C5–Ru(s)": [2.06, 2.29]}, "own_bonds_Å": {"C2–C3": 1.37, "C3–C4": 1.37, "C4–C5": 1.34}, "bader_charge_e": -3.43, "bader_charges_e": {"C1": -1.74, "C2": -0.14, "C3": -0.61, "C4": -0.14, "C5": -0.8}, "work_function_eV": {"clean": 5.14, "with_it": 5.16}, "d_band_centre_of_the_bonded_atoms_when_clean_eV": -1.39, "largest_move_of_a_slab_atom_Å": 0.46, "wavenumbers_cm-1": "382i 217 274 300 356 384 397 419 437 497 525 813 903 1357 1521", "structure_Å": "C1 0.00 0.00 0.17; C2 1.49 -0.15 1.54; C3 1.99 1.14 1.61; C4 3.00 2.01 1.91; C5 3.57 3.00 1.22; Ru(s) 0.01 0.01 -2.14; Si(s) 0.78 1.68 0.14; Si(s) -1.13 -1.45 0.15; Ru(s) -1.77 1.29 -0.18; Ru(s) 1.74 -1.23 -0.09; Ru(s) 3.52 1.14 -0.11; Si(s) 2.36 3.92 0.02; Ru(s) 5.07 3.57 -0.07"}}, "notes_on_the_results": {"doubts": ["CCCC* moves an atom of the slab by 1.09 Å, so it doesn't simply lie on the face as that was cut."]}, "run_times": ["a search for a fragment's poses with the learned potential PET-MAD (69 atoms): 455 s on 16 vCPUs (Intel Xeon).", "a search for a step's saddles with the learned potential PET-MAD (69 atoms): 496 s on 16 vCPUs (Intel Xeon).", "rev-vdW-DF2 search for a saddle and its ends in our DFT code, with the learned potential PET-MAD choosing the steps, 2 runs (69 atoms): 500 to 665 s each on 16 vCPUs (AMD EPYC).", "rev-vdW-DF2 relaxation of a slab in our DFT code (64 atoms): 22 s on 16 vCPUs (AMD EPYC).", "rev-vdW-DF2 single point on a slab in our DFT code, with a search for lower electronic states, 3 runs (64 to 69 atoms): 13 to 132 s each on 16 vCPUs (AMD EPYC).", "r²SCAN+rVV10 single point on a slab in our DFT code, with a search for lower electronic states, 2 runs (64 to 69 atoms): 57 to 104 s each on 16 vCPUs (AMD EPYC).", "optB88-vdW single point on a slab in our DFT code, with a search for lower electronic states, 2 runs (64 to 69 atoms): 25 to 131 s each on 16 vCPUs (AMD EPYC, Intel Xeon).", "RPBE single point on a slab in our DFT code, with a search for lower electronic states, 2 runs (64 to 69 atoms): 15 to 28 s each on 16 vCPUs (AMD EPYC).", "searches for saddles and their ends with a learned potential, and not DFT (69 atoms): 5 s on one shared H100.", "rev-vdW-DF2 force constants of an adsorbate by finite differences in our DFT code (69 atoms): 339 s on 16 vCPUs (Intel Xeon)."]}